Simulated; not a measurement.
{"property": "formation energy and charge levels of a defect in a 2D semiconductor or insulator", "host": "monolayer h-BN (honeycomb)", "formula": "BN", "defect": "P on a site of B", "symbol": "P_B", "series": ["Atoms on a site of B, in monolayer h-BN, with what is put in changing", "Monolayers with P on the site of a cation, with the host changing"], "method": "Plane-wave PAW DFT in our DFT code, on a free-standing monolayer that repeats only in its plane, with no symmetry and no vibrations. r²SCAN+rVV10 made 68 rough relaxations in a cell of 50 sites at one k-point, from different sites, remade bonds, random moves and net spins, and from the lowest neutral shapes among 120 relaxations in the learned potential PET-MAD and in another. r²SCAN+rVV10 relaxed the lowest few at each charge in the main cell of 162 sites at Γ, and HSE06, which has no dispersion here, relaxed the lowest few of those, and each charge's shape at the next. r²SCAN+rVV10 also tried HSE06's lowest. rev-vdW-DF2 relaxed only r²SCAN+rVV10's lowest, or failing that HSE06's. Each of these three functionals has its own lattice, which is held. Forces were brought under 0.025 eV/Å. The charges from −2 to +2 were tried. The screened hybrid is a single point on HSE06's structure. It is r²SCAN with a share of exact exchange that follows the sheet's calculated screening, from 18% at short range to 100% at long range. Spin–orbit coupling is only in the values that name it, which are single points with any moment along the normal. Each listed charge's lowest state in the main cell was tested by our DFT code's search for lower electronic states. A charged cell is corrected to a lone defect by our own form of the dielectric-slab correction (after Komsa and others, Phys. Rev. X 4, 031044), with r²SCAN+rVV10's static polarisabilities and the far atoms' potentials.", "lab_check_and_known_error": "This kind missed its lab check for levels, sites and ionisation energies, and passed it for the type of doping. The levels were measured by tunnelling in Mo and W dichalcogenides on substrates, while these sheets are free, and are themselves uncertain by 0.1 to 0.35 eV. With spin–orbit shifts added, HSE06's one-electron levels missed 21 measured depths by 0.30 eV on average (14% of the gap, against a mark of 10%), mostly by being shallower, and ordered 87% of clearly different pairs rightly. Its charge transition levels missed 12 by 0.29 eV (15%), the screened hybrid's by 0.27 (14%), and both ordered only 55% rightly. HSE06 had the measured type of doping in 24 of 26 cases, and the site, shape or spin in 10 of 14, some of them measured on thicker crystals, and two hosts' ionisation energies missed by 3% on average. Before doubtful measurements were set aside those were 25 of 29, 10 of 15 and, for three hosts, 6%. No formation energy was checked against a measurement. In r²SCAN+rVV10, and mostly in Mo and W dichalcogenides, a cell about twice as large moved formation energies and levels by 0.02 eV on average (under 1% of the mean energy or gap), though a shallow carrier's can move by 0.2. In that functional VASP repeated 49 formation energies to 0.02 eV on average (0.7% of their mean size), and 99 levels to under 0.01 eV (0.3% of the gap). In 59 cases from across this kind, a search with three times the starts found an HSE06 state that was over 0.1 eV lower (4% of a typical gap) at 10 of 195 charges, by up to 0.85 eV, though at none in a Mo or W dichalcogenide.", "definitions": "A defect counts as named while its guests stay near their sites and no other atom leaves its own by most of a bond. Other defects of the same atoms, such as swaps, weren't searched in full. Charge transition levels are thermodynamic, between the lowest shapes and spins found at each charge, and include the weakly screened energy of charging a sheet in vacuum. Of the band gaps, only the screened hybrid's and G₀W₀'s have that energy too, so a level just beyond another method's edge (a negative depth) can be inside a free sheet's gap. The screened hybrid's depths can be a few tenths of an eV too large, as its gap is mostly wider than G₀W₀'s and lacks spin–orbit coupling. A substrate or a dielectric would narrow the gap, and make donors and acceptors shallower. A carrier spreads over the cell if its mean weight on the outer half of the atoms is over 60% of that on all. A charge that is only such a carrier isn't counted, and a method that doesn't hold a charge has no value for its levels. A defect that is positive at mid-gap acts as a donor, and one that is negative as an acceptor, while a neutral one may still be a deep trap. There two charges are given where a level lies within 0.1 eV, and a neutral defect's spread carrier counts as given up. The screening length is 2π times the in-plane polarisability. One-electron levels are Kohn–Sham eigenvalues above that method's valence band, aligned by the far atoms with no charge correction. They're among the ten bands on either side of the last filled one, less those that spread over the cell. Without spin or spin–orbit coupling each holds two electrons. HSE06's solid reservoirs have r²SCAN+rVV10's cells, which are scaled to its own minimum unless they hold layers, chains or molecules. In a limit that is rich in one of the host's elements, the monolayer sets the other's, and no further compound is considered. A method in which the monolayer is unstable against its elements has no such limits. Heights count from the bent sheet, and nearest atoms are in Å from the defect's middle, with z along the normal. Moments are Hirshfeld's. A small v is a vacancy.", "notes": ["The bottom of this sheet's conduction band is a weakly bound state near the vacuum level, so depths from it are less sure.", "In HSE06 the level to the charge +2 lies well inside the valence band, and isn't listed.", "At the charge -1, r²SCAN+rVV10 didn't hold a further electron at the defect.", "In r²SCAN+rVV10 the level to the charge -2 lies well inside the conduction band, and isn't listed."], "host_values": {"lattice_constants_Å": {"HSE06": [2.495], "r²SCAN+rVV10": [2.499], "rev-vdW-DF2": [2.509]}, "bonds_in_HSE06_Å": {"B–N": [1.44]}, "band_gap_eV": {"HSE06": 5.67, "screened hybrid": 7.72, "r²SCAN+rVV10": 5.21, "rev-vdW-DF2": 4.36, "r²SCAN+rVV10 with spin–orbit coupling": 5.21, "G₀W₀ from r²SCAN, on HSE06's structure": 7.34}, "valence_band_from_the_vacuum_eV": {"HSE06": -6.57, "screened hybrid": -7.85, "r²SCAN+rVV10": -6.04, "rev-vdW-DF2": -5.97, "r²SCAN+rVV10 with spin–orbit coupling": -6.04}, "static_screening_length_in_r²SCAN+rVV10_Å": 8.6, "formation_energy_eV_per_formula_unit": {"HSE06": -2.67, "r²SCAN+rVV10": -2.69, "rev-vdW-DF2": -2.55}}, "formation_energy_when_neutral_eV": {"caution": "Some of these results are doubtful; see the notes after them.", "from black P and α-B": {"HSE06": 2.99, "r²SCAN+rVV10": 3.01, "rev-vdW-DF2": 2.95}, "on the two limits": "They are lower bounds, since a guest's own compounds with the host's elements may form first, which can raise them by several eV.", "B-rich, with P from black P": {"HSE06": 2.99, "r²SCAN+rVV10": 3.01, "rev-vdW-DF2": 2.95}, "N-rich, with P from black P": {"HSE06": 0.32, "r²SCAN+rVV10": 0.33, "rev-vdW-DF2": 0.4}, "notes_on_the_results": {"caution": ["The defect bends or strains the whole cell, so its energies depend on the cell's size, and a substrate would change them."]}}, "charge_with_the_Fermi_level_at_mid_gap": {"HSE06": "0", "screened hybrid": "0", "r²SCAN+rVV10": "0", "rev-vdW-DF2": "0"}, "charges_stable_within_the_gap": {"HSE06": [1, 0], "screened hybrid": [1, 0]}, "charge_transition_levels": [{"transition": "(+1/0)", "from_the_vacuum_eV": {"HSE06": -6.04, "screened hybrid": -6.02, "r²SCAN+rVV10": -5.95, "rev-vdW-DF2": -6.23, "r²SCAN+rVV10 with spin–orbit coupling": -5.95}, "above_the_valence_band_eV": {"HSE06": 0.52, "screened hybrid": 1.83, "r²SCAN+rVV10": 0.09, "rev-vdW-DF2": -0.26, "r²SCAN+rVV10 with spin–orbit coupling": 0.09}, "below_the_conduction_band_eV": {"HSE06": 5.14, "screened hybrid": 5.89, "r²SCAN+rVV10": 5.12, "rev-vdW-DF2": 4.62, "r²SCAN+rVV10 with spin–orbit coupling": 5.12}}], "agreement_of_the_methods": "HSE06, r²SCAN+rVV10 and rev-vdW-DF2 agree on the sign of the formation energy from the elements, and span 0.06 eV, or 2% of the largest. HSE06, screened hybrid, r²SCAN+rVV10 and rev-vdW-DF2 agree on its charge at mid-gap. From the vacuum, the 4 functionals' (+1/0) levels span 0.28 eV, or 5% of HSE06's gap.", "states": [{"charge": 1, "method": "HSE06", "net_spin_μB": 1, "structure": "One P lies 0.64 Å along the normal from a site of B, with 3 N at 1.62 Å. The sheet bends by 0.5 Å across the cell.", "largest_moments_μB": ["P 0.53", "N 0.11", "N 0.11", "N 0.11"], "Bader_charges_e": ["P +2.77"], "one_electron_levels_in_the_gap_eV": {"HSE06": ["5.18 (×2): up, empty, 56% on B, 29% on N, 16% on P", "5.45: up, empty, 76% on B, 24% on N", "5.60: up, empty, 48% on N, 46% on B, 6% on P", "1.88: down, empty, 51% on P, 39% on N, 10% on B", "5.31 (×2): down, empty, 62% on B, 28% on N, 10% on P", "5.46: down, empty, 76% on B, 24% on N", "5.65: down, empty, 49% on N, 47% on B"], "r²SCAN+rVV10 with spin–orbit coupling": ["1.14: empty", "4.41 (×2): empty", "4.55 (×2): empty", "4.70 (×2): empty", "5.12 (×4): empty", "5.16 (×4): empty"]}, "charge_correction_eV": 0.9, "nearest_atoms": ["P 0.00 0.00 -1.08", "N 0.00 1.53 -0.54", "N 1.33 -0.77 -0.54", "N -1.33 -0.77 -0.54", "B -1.29 2.21 -0.38", "B 1.29 2.21 -0.38", "B 1.27 -2.22 -0.38", "B 2.56 0.01 -0.38", "B -2.56 0.01 -0.38", "B -1.27 -2.22 -0.38", "N 2.51 1.45 -0.37", "N -2.51 1.45 -0.37", "N 0.00 -2.89 -0.37"]}, {"charge": 0, "method": "HSE06", "net_spin_μB": 0, "structure": "One P lies 0.93 Å along the normal from a site of B, with 3 N at 1.71 Å. The sheet bends by 0.5 Å across the cell.", "Bader_charges_e": ["P +2.17"], "one_electron_levels_in_the_gap_eV": {"HSE06": ["0.83: filled, 48% on N, 42% on P, 9% on B"], "r²SCAN+rVV10 with spin–orbit coupling": ["0.79 (×2): filled", "5.16 (×4): empty"]}, "nearest_atoms": ["P 0.00 0.00 -1.41", "N 1.31 -0.76 -0.61", "N 0.00 1.51 -0.61", "N -1.31 -0.76 -0.62", "B 2.52 0.00 -0.41", "B 1.26 -2.18 -0.42", "B 1.25 2.18 -0.42", "B -1.26 2.18 -0.43", "B -1.27 -2.18 -0.43", "B -2.52 0.00 -0.44", "N 2.50 1.44 -0.42", "N 0.00 -2.89 -0.43", "N -2.50 1.44 -0.44"]}], "run_times": ["r²SCAN+rVV10 single point in our DFT code (50 atoms): 9 s on 4 vCPUs (AMD EPYC).", "r²SCAN+rVV10 rough relaxations of the search, up to eight in turn, in our DFT code, 15 runs (50 atoms): 33 to 2,160 s each on 4 vCPUs (AMD EPYC, Intel Xeon).", "relaxations with a learned potential, and not DFT (50 atoms): 4 s on one shared H100.", "relaxations with the learned potential PET-MAD, and not DFT (50 atoms): 118 s on 16 vCPUs (AMD EPYC).", "r²SCAN+rVV10 single point in our DFT code, 4 runs (162 atoms): 28 to 93 s each on 16 vCPUs (AMD EPYC, Intel Xeon).", "r²SCAN+rVV10 relaxation in our DFT code, 6 runs (162 atoms): 140 to 1,968 s each on 16 vCPUs (AMD EPYC, Intel Xeon).", "HSE06 single point in our DFT code (162 atoms): 16 s on one H200.", "HSE06 relaxation in our DFT code, 3 runs (162 atoms): 16 to 28 s each on one H200.", "HSE06 search for a lower electronic state in our DFT code, 3 runs (162 atoms): 31 to 37 s each on one H200.", "screened hybrid single point in our DFT code (162 atoms): 33 s on one H200.", "screened hybrid single point with a search for a lower electronic state in our DFT code, 3 runs (162 atoms): 36 to 67 s each on one H200.", "rev-vdW-DF2 single point in our DFT code (162 atoms): 27 s on 16 vCPUs (AMD EPYC).", "rev-vdW-DF2 relaxation with a search for a lower electronic state in our DFT code, 3 runs (162 atoms): 138 to 199 s each on 16 vCPUs (AMD EPYC, Intel Xeon).", "r²SCAN+rVV10 search for a lower electronic state in our DFT code, 2 runs (162 atoms): 101 to 161 s each on 16 vCPUs (AMD EPYC, Intel Xeon).", "r²SCAN+rVV10 spin–orbit single point in our DFT code (162 atoms): 14 s on one H200.", "r²SCAN+rVV10 spin–orbit single point with a search for a lower electronic state in our DFT code, 2 runs (162 atoms): 11 to 20 s each on one H200."]}